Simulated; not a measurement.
{"material": "R-3c Al₂O₃(0001) on P4/mmm TiAl(101)", "what": "A dielectric film's permittivity, and the inverse capacitance of its ideal interface, calculated in r²SCAN+rVV10", "check_against_measurements": "The interface capacitance from this method failed its check against measurements, so it is only an ideal, abrupt interface's and shouldn't be taken for a real device's. On six measured capacitors it did worse than guessing, being about 60 m²/F too low for two of amorphous Al₂O₃, for which sapphire stood in, and from 7 too low to 9 too high for the others. The permittivities were far better than guessing, but also missed the bars that were set beforehand: the static one through a few crystals with soft modes, and the electronic one narrowly.", "cell": {"method": "Both lattices are from r²SCAN+rVV10 in VASP, and the electrode is strained to fit the film. This is the pair's smallest fit, whose faces needn't be those that would grow. The learned potential PET-MAD, with D3's dispersion, relaxed 32 placings and chose the endings and how the two lie. r²SCAN+rVV10 in our DFT code then relaxed the stack to 0.01 eV/Å, within any symmetry that it nearly had, and with the electrode's last 3 Å held where that potential left it. The DFT runs have no spin. It wasn't searched for unstable modes, and nothing tests whether the two would react.", "film": {"bulk_lattice_lengths_A": [4.749, 4.749, 12.952], "atoms": 100, "thickness_between_outer_atoms_A": 20.1, "plane_at_the_interface_before_relaxing": "2 Al"}, "electrode": {"bulk_lattice_lengths_A": [2.806, 2.806, 4.061], "atoms": 30, "thickness_between_outer_atoms_A": 9.7, "plane_at_the_interface_before_relaxing": "3 Ti and 3 Al", "strain_in_the_plane": "−2.3% and −3.8%"}, "shortest_distance_across": "2.12 Å, from the electrode's Ti to the film's O"}, "definitions": "The permittivity is along the film's normal. For a film of thickness t, 1/C per area is t/(ε ε₀) plus this one interface's inverse capacitance, and a capacitor's other interface adds its own. t counts from where the film would begin if all its atoms had the density of its middle, and each Å by which that plane is moved into the film adds 11.29/ε m²/F. A negative value only means that the film acts thinner than t. The added oxide thickness is the same quantity in Å of SiO₂. The electrode's imperfect screening is included. A small part of that, the Fermi level's rise within its bands, was worked out from its levels outside the program. Here t counts from 1.26 Å above the electrode's highest atom. Our DFT code's own output counts t from the input's dielectric_boundary, midway between the two sides, and lacks that small part, so it prints another value.", "with_relaxed_ions": {"method": "r²SCAN+rVV10, on 6×3 k-points with 0.15 eV of Gaussian smearing. A charged sheet over the film draws in 3×10¹² electrons per cm², and the values come from a straight line through the potential's change in the film. The ions relax in its field, at 0 K, with the film free along its normal and in shear but clamped in its plane. In a first attempt the gate moved an atom by 0.53 Å, so the stack was relaxed more tightly beforehand. That moved atoms up to 0.02 Å from the structure below, and for these values t counts from 1.26 Å above the highest atom under the film.", "program": "Our DFT code (PAW, 500 eV)", "known_error": "The permittivity was a median of 4% from measurements at room temperature, on 39 crystals, but four of the five measured above 30 came out 18 to 110% too high. The inverse capacitance failed its check, and in trials on about 40 stacks a thicker film, a tighter relaxation or an electrode's finer k-mesh moved it by up to 0.8 m²/F, but for one that then fell into another structure.", "warnings": ["Some of these results are doubtful; see the notes after them."], "why_null": "The gate moved an atom by 0.53 Å, which is no longer a linear response. The atoms fell into another structure under the gate.", "errors_from_the_lines_bend_and_any_leak_alone": {"permittivity": 0.8, "inverse_capacitance_m2_per_F": 0.8}, "static_permittivity": null, "inverse_interface_capacitance_m2_per_F": null, "added_oxide_thickness_A": null, "notes_on_the_results": {"warnings": ["The gate stack's results may be far off because the ions fell into a different structure. Prepare the slab with .relax(escape_saddle=True).", "The gate stack's results may be inaccurate because the permittivity varies by 7.0% near the middle of the film. Use a thicker film of one material."]}}, "with_frozen_ions": {"method": "r²SCAN+rVV10, on 6×3 k-points with 0.15 eV of Gaussian smearing. A charged sheet over the film draws in 3×10¹² electrons per cm², and the values come from a straight line through the potential's change in the film. The ions are frozen.", "program": "Our DFT code (PAW, 500 eV)", "known_error": "The permittivity was 5% too high on average, against 36 measured crystals. This inverse capacitance wasn't compared with measurements. A k-mesh twice as fine moved it by up to 0.3 m²/F on ten electrodes. VASP repeated it within 0.5 on five of the six stacks that had a value in both codes.", "errors_from_the_lines_bend_and_any_leak_alone": {"permittivity": 0.004, "inverse_capacitance_m2_per_F": 0.05}, "electronic_permittivity": 3.09, "inverse_interface_capacitance_m2_per_F": -0.1, "added_oxide_thickness_A": 0.0}, "bulk_crystal": {"method": "The dielectric response of the film's bulk crystal in r²SCAN+rVV10, along the film's normal, at 0 K and in a fixed cell", "program": "our DFT code", "known_error": "Against measurements, the electronic value was 5% too high on average (41 crystals). The static one was a median of 5% off (43), but up to 60% too high where a mode is soft, and over three times too high in rutile.", "pressure_at_this_lattice_GPa": 0.8, "static_permittivity": 11.2, "electronic_permittivity": 3.08}, "structure": {"about": "As relaxed above. The first 100 atoms are the film's.", "cell_in_the_plane_A": [[4.749, 0.0], [0.0, 8.226]], "symbols": "Al O O O Al Al O O O Al Al O O O Al Al O O O Al Al O O O Al Al O O O Al Al O O O Al Al O O O Al Al O O O Al Al O O O Al Al O O O Al Al O O O Al Al O O O Al Al O O O Al Al O O O Al Al O O O Al Al O O O Al Al O O O Al Al O O O Al Al O O O Al Ti Al Ti Al Ti Al Ti Al Ti Al Ti Al Ti Al Ti Al Ti Al Ti Al Ti Al Ti Al Ti Al Ti Al Ti Al", "positions_A": "2.23 4.17 37.71; 3.03 2.69 37.56; 0.73 1.49 37.56; 2.92 0.09 37.56; 4.60 2.80 36.68; 2.23 1.43 36.42; 3.86 1.52 35.41; 1.33 2.80 35.41; 3.86 4.08 35.41; 2.23 4.17 34.53; 4.60 2.80 34.08; 0.57 1.32 33.23; 0.77 4.16 33.23; 2.96 2.91 33.23; 2.23 1.43 32.40; 2.22 4.17 31.90; 1.50 0.17 31.07; 3.68 1.43 31.07; 1.50 2.69 31.07; 4.60 2.80 30.23; 2.22 1.43 29.75; 0.58 4.06 28.91; 3.14 2.80 28.91; 0.58 1.54 28.91; 2.22 4.17 28.07; -0.15 2.80 27.58; 1.50 2.91 26.74; 3.68 4.17 26.74; 3.87 1.32 26.74; 2.22 1.43 25.90; -0.15 0.06 25.42; 2.95 2.69 24.58; 0.77 1.43 24.58; 2.95 0.17 24.58; 4.60 2.80 23.74; 2.22 1.43 23.25; 3.88 1.54 22.42; 1.30 2.81 22.41; 3.87 4.06 22.40; 2.22 4.17 21.57; 4.59 2.80 21.09; 0.62 1.34 20.25; 0.75 4.17 20.20; 2.92 2.89 20.24; 2.25 1.40 19.31; -0.12 0.07 19.02; 1.44 0.19 18.09; 3.73 1.39 18.22; 1.52 2.80 17.86; 4.50 2.80 17.63; -0.15 0.06 37.71; 0.66 6.81 37.56; 3.10 5.60 37.56; 0.55 4.21 37.56; 2.23 6.91 36.68; -0.15 5.54 36.42; 1.49 5.63 35.41; 3.70 6.91 35.41; 1.48 8.19 35.41; -0.15 8.28 34.53; 2.23 6.91 34.08; 2.95 5.43 33.23; 3.14 8.28 33.23; 0.58 7.02 33.23; 4.60 5.54 32.40; -0.15 8.28 31.90; 3.87 4.28 31.07; 1.30 5.54 31.07; 3.87 6.80 31.07; 2.22 6.91 30.23; -0.15 5.54 29.75; 2.95 8.17 28.91; 0.77 6.91 28.91; 2.95 5.65 28.91; 4.60 8.28 28.07; 2.22 6.91 27.58; 3.87 7.02 26.74; 1.30 8.28 26.74; 1.50 5.43 26.74; 4.60 5.54 25.90; 2.22 4.17 25.42; 0.58 6.80 24.59; 3.14 5.54 24.58; 0.57 4.28 24.58; 2.22 6.91 23.75; -0.15 5.53 23.26; 1.50 5.64 22.42; 3.68 6.91 22.43; 1.49 8.17 22.43; -0.15 8.28 21.60; 2.23 6.91 21.12; 2.94 5.44 20.25; 3.14 0.06 20.30; 0.61 7.00 20.25; 4.58 5.55 19.27; 2.21 4.18 18.96; 3.81 4.26 18.19; 1.39 5.47 17.93; 3.91 6.88 18.19; 2.28 6.96 17.66; 3.11 2.74 6.14; 0.72 4.11 6.00; 1.53 2.74 8.45; 3.90 4.11 8.43; 4.72 2.74 10.79; 2.33 4.12 10.76; 3.07 2.74 13.05; 0.72 4.10 13.17; 1.64 2.73 15.75; 3.94 4.09 15.32; 3.11 5.48 6.14; 0.72 6.85 6.00; 1.53 5.48 8.45; 3.90 6.85 8.43; 4.70 5.49 10.79; 2.32 6.85 10.78; 3.10 5.48 13.11; 0.74 6.84 13.14; 1.50 5.42 15.62; 3.91 6.86 15.45; 3.11 8.22 6.14; 0.72 1.37 6.00; 1.53 8.23 8.45; 3.90 1.37 8.43; 4.69 0.00 10.76; 2.33 1.37 10.75; 3.15 0.00 13.07; 0.74 1.39 13.12; 1.54 0.03 15.36; 3.97 1.38 15.33"}, "run_times": ["structure search with the learned potential PET-MAD and D3 (130 atoms): 233 s on 16 vCPUs (Intel Xeon).", "r²SCAN+rVV10 relaxation of the stack in our DFT code (130 atoms): 609 s on 16 vCPUs (AMD EPYC).", "r²SCAN+rVV10 gating of the stack with frozen ions in our DFT code (130 atoms): 443 s on 16 vCPUs (AMD EPYC).", "r²SCAN+rVV10 gating of the stack with relaxed ions in our DFT code, 2 runs (130 atoms): 2,173 to 4,279 s each on 32 vCPUs (AMD EPYC).", "r²SCAN+rVV10 dielectric response of the bulk crystal in our DFT code (10 atoms): 32 s on 16 vCPUs (AMD EPYC)."]}